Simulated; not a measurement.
{"material": "amorphous Al₅₀Si₃₄B₁₆ oxide", "nominal_atomic_percent": {"Al": 18.73, "B": 5.99, "O": 62.55, "Si": 12.73}, "how_its_cells_were_made": "The learned potential PET-MAD-S 1.6 cooled 6 melts of about 100 atoms (starting temperature 3700 to 4400 K) at 100 to 120 K/ps, with its pressure corrected to DFT's, to 45% of their starting temperature, and then to 300 K in a few ps. VASP, in r²SCAN+rVV10 without spin, then relaxed each glass's atoms and volume at 0 K. Springs kept the hot anions from pairing. So fast a quench leaves more disorder than a real glass has, and the composition may really crystallise or unmix.", "cells": 6, "density": {"method": "The volume that VASP's r²SCAN+rVV10 gave after the learned potential's quench.", "known_error": "It was 4% from the measured density (root mean square) in 45 oxide glasses and dense films.", "g_per_cm3": 2.56}, "thermal_conductivity": {"method": "Calculated by the harmonic theory of Allen and Feldman, in r²SCAN+rVV10 without spin, by our plane-wave PAW DFT code. That relaxed each cell's atoms again at its volume, to 0.003 eV/Å, and found its force constants by perturbation theory, at 500 eV and Γ. They were interpolated to 4×4×4 wavevectors, with the long-ranged forces of the Born charges. A mode's diffusivity sums its couplings to the others by the heat flux, and we gave that sum's delta function a Gaussian's standard deviation of 1.5 to 1.6 meV, which is four spacings of the lower half of the modes. The modes have Bose–Einstein statistics, and the structure is frozen at every temperature. Anharmonicity, the long free paths of sound waves, any electrons' heat and a film's interfaces are left out.", "known_error": "It usually reads low, and it failed its check on films. For about 55 bulk oxide glasses at room temperature, it gave a median 0.8 of the measured value, and 0.65 to 1.1 for eight in ten. About a quarter of those were measured as diffusivities, which we multiplied by our own heat capacities. For 19 oxide and nitride films the median was 0.8 too, but that range was 0.5 to 1.6, and it predicted the changes between one laboratory's films no better than assuming none. In–Zn and In–Ga–Zn oxides read 0.45 to 0.75, and no oxide of Hf or Zr could be checked. Other temperatures are nearly unchecked, and the cold values can be much lower still, as Si₃N₄'s was at 100 K.", "numerical_tests": "In tests on three to fourteen oxide cells each, other k-points, a higher cutoff or HSE06 moved the value at 300 K by under 2%. Twice the atoms moved Al₂O₃'s by 2%, and SiO₂'s by −1 ± 8%. VASP's force constants, with our own sum, agreed within 3% in two cells.", "at_300_k_w_per_m_k": 0.931, "its_standard_error_over_the_cells": 0.02, "by_cell_at_300_k_w_per_m_k": {"1": 0.967, "2": 0.916, "3": 0.988, "4": 0.897, "5": 0.95, "6": 0.867}, "thermal_diffusivity_at_300_k_mm2_per_s": 0.466, "by_temperature_w_per_m_k": {"100 K": 0.425, "150 K": 0.615, "200 K": 0.753, "250 K": 0.855, "300 K": 0.931, "400 K": 1.03, "500 K": 1.09, "600 K": 1.13}}, "minimum_thermal_conductivity": {"method": "Cahill and Pohl's formula, for comparison, with the speeds of sound from Voigt's averages of VASP's r²SCAN+rVV10 elastic constants. For those a learned potential proposed how the ions follow a strain.", "known_error": "For about 75 oxides and nitrides, the value at 300 K was a median 1.0 times the measured one, and 0.7 to 1.6 for eight in ten. Such cells' Young's moduli average about a fifth under the measured ones, so the speeds are probably a tenth low.", "longitudinal_and_transverse_speeds_km_per_s": [6.07, 3.6], "at_300_k_w_per_m_k": 1.2, "at_high_temperature_w_per_m_k": 1.4}, "thermodynamics": {"method": "Our harmonic sums over the same r²SCAN+rVV10 modes of our DFT code, at constant volume.", "known_error": "They weren't checked against measurements. They leave out anharmonicity, expansion, the glass transition and the configurational entropy.", "heat_capacity_j_per_g_k": {"100 K": 0.262, "150 K": 0.424, "200 K": 0.564, "250 K": 0.683, "300 K": 0.781, "400 K": 0.926, "500 K": 1.02, "600 K": 1.09}, "vibrational_entropy_at_300_k_j_per_k_and_mole_of_atoms": 13.7, "zero_point_energy_mev_per_atom": 102.0}, "vibrations": {"method": "Our sums over the same harmonic r²SCAN+rVV10 modes and Allen–Feldman diffusivities of our DFT code, with the cells pooled. A participation ratio is 1 where all atoms share a mode's energy equally.", "known_error": "They weren't checked against measurements. In four cells of various glasses, VASP's wavenumbers agreed within about 5 cm⁻¹ (root mean square). So small a cell describes the lowest band poorly, and overstates a localised mode's participation ratio.", "columns": ["per cent of the modes", "their mean diffusivity in mm²/s", "per cent of the conductivity at 300 K", "their mean participation ratio at Γ", "per cent of the infrared intensity at Γ, by the Born charges of every cell"], "by_wavenumber_per_cm": {"0 to 100": [4.6, 0.883, 14.2, 0.42, 0.3], "100 to 200": [11.8, 0.64, 25.6, 0.47, 1.0], "200 to 300": [13.0, 0.54, 22.2, 0.46, 3.1], "300 to 400": [12.6, 0.431, 15.4, 0.45, 4.9], "400 to 500": [10.3, 0.352, 8.9, 0.44, 7.8], "500 to 600": [8.0, 0.299, 4.9, 0.36, 6.5], "600 to 700": [8.6, 0.279, 4.0, 0.3, 9.1], "700 to 800": [8.1, 0.234, 2.5, 0.28, 12.3], "800 to 900": [5.7, 0.175, 1.1, 0.18, 9.7], "900 to 1000": [4.3, 0.111, 0.4, 0.11, 7.7], "1000 to 1100": [5.1, 0.128, 0.4, 0.1, 13.0], "1100 to 1200": [4.1, 0.195, 0.4, 0.1, 11.0], "1200 to 1300": [1.4, 0.108, 0.1, 0.05, 2.8], "1300 to 1400": [0.7, 0.063, 0.0, 0.03, 2.8], "1400 to 1500": [0.8, 0.063, 0.0, 0.03, 3.6], "1500 to 1600": [0.8, 0.075, 0.0, 0.03, 4.0], "1600 to 1700": [0.1, 0.02, 0.0, 0.02, 0.5]}}, "dielectric_response": {"method": "Perturbation theory in r²SCAN+rVV10 by our DFT code, on a shifted 2×2×2 mesh, with the ions' part from the harmonic modes at Γ. One soft mode can dominate that part in a cell, so these are medians over every cell.", "known_error": "These weren't themselves checked against measurements. In 356 oxide cells both constants were a median 2% above those of a method in VASP, whose static constant erred by about 25% against measured oxides. That one was 1.6 to 1.8 times too high for five of nine films with much La or Zr, and only 0.4 to 0.6 of the four highest measured constants, those of Nb₂O₅, SrTa₂O₆, LaLuO₃ and a bismuth borate.", "electronic_dielectric_constant": 2.41, "static_dielectric_constant": 5.69, "mean_born_charges_e": {"Al": 2.71, "B": 2.14, "O": -1.65, "Si": 3.16}}, "run_times": ["r²SCAN+rVV10 relaxation, perturbation theory with a field and Allen–Feldman sums in our DFT code, 6 runs (96 to 104 atoms): 288 to 427 s each on 16 vCPUs (AMD EPYC)."]}